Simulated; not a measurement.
{"formula": "Na2CuHgF6", "space_group": "P2_1/c", "property": "magnetic ground state among collinear orders", "method": {"name": "r²SCAN", "program": "dft", "known_error": "On insulators without a U in our tests, it told rightly whether a magnet has a net moment or is an antiferromagnet in 124 of 135, missed measured ordered moments by 0.4 μB on average, and gave an order to 9 of 22 that really have none. Its competing phases and elements may have used any of our builds. Put on one zero, their energies agreed within 0.13 meV per atom in nine of ten, but about one magnetic run in fifty ended in another state."}, "notes": ["The moments are spins alone, and a site's is that within a sphere whose radius is about 0.4 of its atom's shortest bond.", "A label such as F1 counts that element's sites, in the structure's order.", "The values with spin–orbit coupling rest on a further run, with no atom moved and the spins started along c. All the others leave it out."], "caution": "Some of these results are doubtful; see the notes after them.", "values": {"magnetic_order": "ferromagnetic", "kind_of_order_is_decided_in_this_method": false, "net_moment_μB_per_formula_unit": 1.0, "magnetisation_T": 0.087, "site_moments_μB": {"Cu": 0.76, "F1": 0.06, "F2": 0.06}, "with_spin_orbit": {"sizes_of_spin_moments_μB": {"Cu": 0.76}, "net_spin_moment_μB_per_formula_unit": 1.0}, "without_it_on_the_same_k_points": {"sizes_of_spin_moments_μB": {"Cu": 0.76}, "net_spin_moment_μB_per_formula_unit": 1.0}, "list_of_orders": [{"order": "spins opposed in half of the Cu–Cu pairs at 5.58 Å, none at 5.68 Å and all at 5.71 Å", "energy_meV_per_magnetic_atom": -0.3}, {"order": "spins opposed in half of the Cu–Cu pairs at 5.58 Å, all at 5.68 Å and all at 5.71 Å", "energy_meV_per_magnetic_atom": -0.2}, {"order": "parallel spins", "energy_meV_per_magnetic_atom": 0}, {"order": "spins opposed in none of the Cu–Cu pairs at 5.58 Å, all at 5.68 Å and none at 5.71 Å", "energy_meV_per_magnetic_atom": 0.2}, {"order": "spins opposed in all of the Cu–Cu pairs at 5.58 Å, all at 5.68 Å and none at 5.71 Å", "energy_meV_per_magnetic_atom": 0.3}]}, "structure": {"cell": {"a": 5.682, "b": 5.714, "c": 9.592, "beta": 120.17}, "sites": [["Na", "4e", 0.1998, 0.0653, 0.7251], ["Cu", "2a", 0, 0, 0], ["Hg", "2d", 0.5, 0, 0.5], ["F", "4e", 0.0945, 0.2128, 0.4423], ["F", "4e", 0.1776, 0.6695, 0.4087], ["F", "4e", 0.4116, 0.0776, 0.2627]], "relaxed_in": "r²SCAN", "starting_structure": "a calculated one from the Alexandria database"}, "ground_state": {"method": "r²SCAN", "program": "dft", "energy_above_hull_meV_per_atom": 26}, "notes_on_the_results": {"notes": ["By their coarse meshes of k-points, the list's energies can be several meV off.", "The lowest orders that were compared lie within 1 meV per magnetic atom of each other, so in this method the crystal would order only below about 10 K, if at all, unless other pairs of spins couple more strongly.", "The magnetic order is undecided, since the lowest states are too close to rank with confidence. One of them has opposed spins and no net moment, and the values are for another.", "No state is clearly lower than this one, of those found from nine collinear starts. The list's distances and energies, per Cu, are from rougher runs with fewer k-points, on the structure relaxed from parallel spins. With the full k-points, and relaxed only where that promised a gain, the best other state lies 0.3 meV per Cu lower. That is so slight that parallel spins are shown by convention. The gap depends on the order: in r²SCAN and on the same k-points, another state, with opposed spins and no net moment, has a gap that is 0.11 eV wider. The list leaves out further states, from +0.3 up.", "Without a U, the gap in r²SCAN of a compound with moments on an open d shell can be several times too narrow."]}}